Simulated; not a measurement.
{"series": "Ni in the voids of amorphous diborides", "what_changes": "the metal", "about": "These values are gathered from the members' own records, and the series may have further members that aren't given here. A pair of members is compared in the methods that have both. The methods disagree on it if two put it in opposite orders, each by more than any stated margin, and it's otherwise too close to tell if one is within that margin. Signs are counted likewise. A percentage is null where the mean size is within the margin. Agreement between methods doesn't show that they're right.", "quantities": [{"quantity": "the mean solution energy of an extra atom that was put into a void, against its element, in eV", "methods_and_checks": ["Plane-wave PAW DFT, on paths that a learned potential proposed, in cells of 100 to 120 atoms that learned potentials quenched. The other methods are single points on them, and PBEsol's and RPBE's are scaled to their own volumes. This missed its check. It rests on three loose measurements of Cu's activation energy, with a mark of 25% on average. The last probably includes the energy of solution, and our mean top over the element is 58% under it. We found no value that we could use for amorphous Ta–N, Ta–Si–N, Ti–Si–N, W–N or a carbide. In 32 scored cases in metallic glasses the same barrier was on average 53% off, and too low in all. So these single hops' barriers and rates shouldn't be taken for those of long-range diffusion. No solution energy was checked. Sites differ, so in nitrides and carbides a case's mean solution energy has a standard error of about 0.24 eV (34% of its typical size), and its mean barrier one of 0.23 eV (18%). In other hosts those are 0.16 eV (26%) and 0.18 eV (16%)."]}, {"quantity": "the mean barrier of the lowest single hop that was found from where it came to rest, in eV", "methods_and_checks": ["Plane-wave PAW DFT, on paths that a learned potential proposed, in cells of 100 to 120 atoms that learned potentials quenched. The other methods are single points on them, and PBEsol's and RPBE's are scaled to their own volumes. This missed its check. It rests on three loose measurements of Cu's activation energy, with a mark of 25% on average. The last probably includes the energy of solution, and our mean top over the element is 58% under it. We found no value that we could use for amorphous Ta–N, Ta–Si–N, Ti–Si–N, W–N or a carbide. In 32 scored cases in metallic glasses the same barrier was on average 53% off, and too low in all. So these single hops' barriers and rates shouldn't be taken for those of long-range diffusion. No solution energy was checked. Sites differ, so in nitrides and carbides a case's mean solution energy has a standard error of about 0.24 eV (34% of its typical size), and its mean barrier one of 0.23 eV (18%). In other hosts those are 0.16 eV (26%) and 0.18 eV (16%)."], "members": [{"member": "amorphous TiB₂"}, {"member": "amorphous ZrB₂"}, {"member": "amorphous TaB₂"}]}, {"quantity": "the mean energy at that hop's top, against the guest's element, in eV", "methods_and_checks": ["Plane-wave PAW DFT, on paths that a learned potential proposed, in cells of 100 to 120 atoms that learned potentials quenched. The other methods are single points on them, and PBEsol's and RPBE's are scaled to their own volumes. This missed its check. It rests on three loose measurements of Cu's activation energy, with a mark of 25% on average. The last probably includes the energy of solution, and our mean top over the element is 58% under it. We found no value that we could use for amorphous Ta–N, Ta–Si–N, Ti–Si–N, W–N or a carbide. In 32 scored cases in metallic glasses the same barrier was on average 53% off, and too low in all. So these single hops' barriers and rates shouldn't be taken for those of long-range diffusion. No solution energy was checked. Sites differ, so in nitrides and carbides a case's mean solution energy has a standard error of about 0.24 eV (34% of its typical size), and its mean barrier one of 0.23 eV (18%). In other hosts those are 0.16 eV (26%) and 0.18 eV (16%)."], "members": [{"member": "amorphous TiB₂"}, {"member": "amorphous ZrB₂"}, {"member": "amorphous TaB₂"}]}]}